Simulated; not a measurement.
{"property": "hyperfine couplings of a paramagnetic defect, as ESR and ENDOR would see them", "host": "bulk hexagonal BN", "formula": "BN", "defect": "O on a site of N next to O on a site of N", "symbol": "O_N–O_N", "charge": -1, "spin_S": "1/2", "method": "Every coupling is calculated by DFT, and not measured, in the plane-wave PAW program VASP 6.6.1 (a patched build), with the tensors as in Szász, Hornos, Marsman and Gali (Phys. Rev. B 88, 075202). Each is under its method's name: the screened hybrid HSE06; DD-PBE0, an unscreened hybrid with a share of 1/ε∞ = 0.262 of exact exchange (with ε∞ from r²SCAN in our DFT code); the meta-GGA r²SCAN; or the GGA PBEsol. With less exact exchange a trapped carrier tends to spread further. The cell has 168 sites, on the measured lattice (Wyckoff, Crystal Structures, volume 1, 1963), with the Γ point alone, a cutoff of 400 eV and the PAW files B, N and O. The starting structure and the spin came from an earlier search over sites, shapes and spins, in r²SCAN and HSE06 in our DFT code. HSE06 relaxed it at that spin, aiming at forces under 0.05 eV/Å. Each method was then made self-consistent at that one structure and spin, from HSE06's orbitals. The contact term includes VASP's perturbative term for the core's polarisation at B, N and O, which VASP finds with a GGA's potential in every method. The calculation is scalar-relativistic, with no spin–orbit coupling, and so has no g shift and no orbital term. It has no vibrations either. Nuclear spins, moments and abundances are from EasySpin's table, after Stone (IAEA INDC(NDS)-0658 and 0650).", "lab_check": "For nuclei other than transition-metal guests' own, the method passed its check against 73 measured couplings of 45 centres: HSE06's median error in a coupling's size was 7%, with 65 within 30%. DD-PBE0's was 7%, r²SCAN's 10% and PBEsol's 19%. HSE06's median error in 16 measured quadrupole couplings' sizes was 8%, and 58 of 71 centres had the point group of their source's model. Signs weren't checked, and many of the measured values were read from abstracts or from others' tables. Another 8 measured centres have no finished calculation.", "known_error": "In tests in HSE06 on a few centres, the largest coupling of the atom with the most spin changed by up to 7% in a cell twice as large (5 centres, in SiC, AlN, Si₃N₄ and HfO₂), by up to 3% with a higher cutoff and finer grids (9 centres), and by under 1% when relaxed further (10). In the first two of those tests, weaker couplings changed by up to 11% and 6%. All of those were at the Γ point. For five more centres in smaller cells of InGaZnO₄, In₂O₃ and ZnO, three of them at a mean-value point, the higher cutoff and finer grids changed none by over 4%. In narrower gaps the spin reaches further, and the errors are larger: for Se⁺ in Si, in PBEsol, 512 sites on a mesh changed the nearest Si's coupling by about 20%, and a weaker one by over a factor of two. Each PAW file was tested on a few small radicals or free ions, against all-electron X2C in PySCF in the same functional, with the coupling's operator by our own code. Each isotope below has VASP's error in a for the worst test with s-like spin, and for the worst with pure p or d spin, whose a comes from polarisation alone, where there was such a test. Those errors are percentages of the all-electron HSE06 value, and a positive one lies on the side away from zero. With p or d spin, much of r²SCAN's and PBEsol's difference from HSE06 in a is this error in the core's treatment, so b and the atoms' spins compare the functionals more fairly. The field gradients weren't tested in that way. Quadrupole couplings of B, Zn, Ga, Ge and In may be somewhat off. Searching 61 defects again, with three times the random moves, found a lower state at 7 of their 183 stable charges (4%).", "definitions": "Couplings are for H = S·A·I, with the state's whole spin S, and include the sign of the isotope's magnetic moment. The isotropic part a is the contact term. The axial part b is half of the dipolar principal value of largest size, so an axial tensor has a + 2b along its axis and a − b across it. At g = 2, 28.0 MHz splits a line by 1 mT. Vzz is the electric field gradient's principal value of largest size, and η is |Vxx − Vyy|/|Vzz|. In the methods other than HSE06, b and Vzz are from the principal values whose axes lie nearest to HSE06's. An atom's spin is the net spin, in electrons, of all the space that is nearer to it than to any other atom, so a vacancy's is shared among its neighbours. The parts by angular momentum are those within its PAW sphere, which misses much of a diffuse orbital and can take in some of a neighbour's. Places are in Å from the defect's middle. They and the axes are in the Cartesian frame of the primitive cell below. A small v is a vacancy.", "structure_in_HSE06": {"in_words": "One O lies between the sites, with 2 B at 1.40 to 1.41 Å. One O lies 0.38 Å from a 3-fold site of N, with 2 B at 1.37 Å. Those two atoms are 2.57 Å apart.", "atoms_as_element_x_y_z_spin": ["O 0.41 0.99 -0.71 0.08", "O -0.41 -0.99 0.71 0.01", "B -0.30 -2.34 0.51 0.00", "B -1.55 -0.24 0.60 0.01", "B -0.30 1.86 0.14 0.11", "B 1.48 0.65 0.14 0.30", "B 2.41 1.93 0.54 0.22"]}, "spin_on_all_atoms_by_element": {"HSE06": {"B": 0.83, "N": 0.08, "O": 0.09}, "DD-PBE0": {"B": 0.83, "N": 0.08, "O": 0.09}, "r²SCAN": {"B": 0.83, "N": 0.08, "O": 0.09}, "PBEsol": {"B": 0.82, "N": 0.09, "O": 0.08}}, "isotopes": {"¹⁷O": {"I": "5/2", "γ/2π_MHz/T": -5.774, "Q_barn": -0.0256, "natural_abundance_percent": 0.038, "tests_on_radicals": {"with s-like spin": {"all_electron_a_in_HSE06_MHz": -275, "VASP's_error_percent": {"HSE06": 3, "r²SCAN": 15, "PBEsol": 6}}, "with pure p spin": {"all_electron_a_in_HSE06_MHz": -58.8, "VASP's_error_percent": {"HSE06": 5, "r²SCAN": 69, "PBEsol": 19}}, "VASP's_error_in_b_in_HSE06_percent": 2}}, "¹¹B": {"I": "3/2", "γ/2π_MHz/T": 13.663, "Q_barn": 0.04059, "natural_abundance_percent": 80.1, "tests_on_radicals": {"with s-like spin": {"all_electron_a_in_HSE06_MHz": 375, "VASP's_error_percent": {"HSE06": 1, "r²SCAN": 2, "PBEsol": 4}}, "with pure p spin": {"all_electron_a_in_HSE06_MHz": -22.0, "VASP's_error_percent": {"HSE06": 99, "r²SCAN": -81, "PBEsol": 5}}, "VASP's_error_in_b_in_HSE06_percent": 2}}, "¹⁴N": {"I": "1", "γ/2π_MHz/T": 3.078, "Q_barn": 0.02044, "natural_abundance_percent": 99.632, "tests_on_radicals": {"with s-like spin": {"all_electron_a_in_HSE06_MHz": 127, "VASP's_error_percent": {"HSE06": 2, "r²SCAN": 13, "PBEsol": 5}}, "with pure p spin": {"all_electron_a_in_HSE06_MHz": 26.2, "VASP's_error_percent": {"HSE06": 6, "r²SCAN": 67, "PBEsol": 22}}, "VASP's_error_in_b_in_HSE06_percent": 3}}}, "about_the_shells": "No symmetry was imposed on the runs. The approximate point group has those of the crystal's operations that keep the nearby atoms within 0.07 Å (0.2 Å in a flexible network, if its bonds match), and the main spins and their couplings within 15%, in HSE06 or on a mesh if one was run. Spins and tensors are averaged over it, since the supercell and its k-point often have less symmetry than the defect. Where they split like nuclei by more than that, the group found is too low. A shell is the nuclei of one element that lie about as far from the defect's middle and whose principal values match within about 5% of the largest, by symmetry or by chance. Its values are their mean, and its place, neighbours and axis are those of one of them. Only the defect's own atoms, those with the most spin and the most strongly coupled are given, and none that lies nearly as close to the defect's image in the next cell. The values are for one frozen structure, whose spin can be gathered on fewer atoms than ESR finds. A real centre that hops or tunnels between like distortions shows their average, and one on another of the host's sites may differ.", "approximate_point_group": "C1", "shells": [{"nucleus": "¹⁷O", "count": 1, "role": "the defect's own", "place_Å": "0.41 0.99 -0.71", "from_the_nearest_atom_with_the_most_spin_Å": 1.41, "neighbours": "2 B at 1.40 to 1.41 Å", "spin_on_each_atom": {"HSE06": 0.077, "DD-PBE0": 0.077, "r²SCAN": 0.079, "PBEsol": 0.075}, "spin_in_its_sphere_in_HSE06": {"s": 0.002, "p": 0.059}, "isotropic_a_MHz": {"HSE06": -12.8, "DD-PBE0": -13.0, "r²SCAN": -19.7, "PBEsol": -7.74}, "core's_part_of_a_in_HSE06_MHz": 10.9, "axial_b_MHz": {"HSE06": -14.5, "DD-PBE0": -14.6, "r²SCAN": -14.2, "PBEsol": -13.4}, "principal_values_in_HSE06_MHz": [-41.9, 2.36, 1.06], "axis_of_b_in_HSE06": "-0.50 -0.33 0.80", "quadrupole_coupling_eQVzz/h_MHz": {"HSE06": 6.32, "DD-PBE0": 6.34, "r²SCAN": 6.08, "PBEsol": 5.81}, "η_in_HSE06": 0.4}, {"nucleus": "¹⁷O", "count": 1, "role": "the defect's own", "place_Å": "-0.41 -0.99 0.71", "from_the_nearest_atom_with_the_most_spin_Å": 2.56, "neighbours": "2 B at 1.37 Å", "spin_on_each_atom": {"HSE06": 0.007, "DD-PBE0": 0.008, "r²SCAN": 0.007, "PBEsol": 0.007}, "spin_in_its_sphere_in_HSE06": {"p": 0.002}, "isotropic_a_MHz": {"HSE06": -3.99, "DD-PBE0": -4.06, "r²SCAN": -4.82, "PBEsol": -2.94}, "core's_part_of_a_in_HSE06_MHz": 0.25, "axial_b_MHz": {"HSE06": -0.68, "DD-PBE0": -0.69, "r²SCAN": -0.77, "PBEsol": -0.62}, "principal_values_in_HSE06_MHz": [-5.35, -3.44, -3.17], "axis_of_b_in_HSE06": "0.81 0.56 0.17", "quadrupole_coupling_eQVzz/h_MHz": {"HSE06": -5.45, "DD-PBE0": -5.46, "r²SCAN": -5.27, "PBEsol": -5.04}, "η_in_HSE06": 0.93}, {"nucleus": "¹¹B", "count": 1, "role": "the one with the most spin in HSE06", "place_Å": "1.48 0.65 0.14", "spin_on_each_atom": {"HSE06": 0.298, "DD-PBE0": 0.301, "r²SCAN": 0.295, "PBEsol": 0.254}, "spin_in_its_sphere_in_HSE06": {"s": 0.01, "p": 0.146}, "isotropic_a_MHz": {"HSE06": 18.7, "DD-PBE0": 18.8, "r²SCAN": 36.7, "PBEsol": 19.3}, "core's_part_of_a_in_HSE06_MHz": -27.3, "axial_b_MHz": {"HSE06": 21.1, "DD-PBE0": 21.3, "r²SCAN": 21.8, "PBEsol": 17.9}, "principal_values_in_HSE06_MHz": [60.8, -3.03, -1.76], "axis_of_b_in_HSE06": "-0.63 -0.28 0.73", "quadrupole_coupling_eQVzz/h_MHz": {"HSE06": 2.28, "DD-PBE0": 2.28, "r²SCAN": 2.18, "PBEsol": 2.33}, "η_in_HSE06": 0.93}, {"nucleus": "¹¹B", "count": 1, "place_Å": "2.41 1.93 0.54", "from_the_nearest_atom_with_the_most_spin_Å": 1.63, "spin_on_each_atom": {"HSE06": 0.22, "DD-PBE0": 0.221, "r²SCAN": 0.212, "PBEsol": 0.2}, "spin_in_its_sphere_in_HSE06": {"s": 0.007, "p": 0.106}, "isotropic_a_MHz": {"HSE06": 8.97, "DD-PBE0": 9.14, "r²SCAN": 16.0, "PBEsol": 12.4}, "core's_part_of_a_in_HSE06_MHz": -19.3, "axial_b_MHz": {"HSE06": 16.9, "DD-PBE0": 16.9, "r²SCAN": 17.5, "PBEsol": 14.9}, "principal_values_in_HSE06_MHz": [42.7, -9.39, -6.38], "axis_of_b_in_HSE06": "0.10 0.29 0.95", "quadrupole_coupling_eQVzz/h_MHz": {"HSE06": 3.31, "DD-PBE0": 3.32, "r²SCAN": 3.27, "PBEsol": 3.18}, "η_in_HSE06": 0.61}, {"nucleus": "¹¹B", "count": 1, "place_Å": "-0.30 1.86 0.14", "neighbours": "1 O at 1.40 Å and 2 N at 1.46 to 1.50 Å", "spin_on_each_atom": {"HSE06": 0.111, "DD-PBE0": 0.11, "r²SCAN": 0.11, "PBEsol": 0.108}, "spin_in_its_sphere_in_HSE06": {"s": 0.003, "p": 0.049}, "isotropic_a_MHz": {"HSE06": 4.9, "DD-PBE0": 4.88, "r²SCAN": 10.2, "PBEsol": 5.6}, "core's_part_of_a_in_HSE06_MHz": -9.63, "axial_b_MHz": {"HSE06": 6.85, "DD-PBE0": 6.8, "r²SCAN": 6.92, "PBEsol": 7.1}, "principal_values_in_HSE06_MHz": [18.6, -2.92, -0.99], "axis_of_b_in_HSE06": "0.53 -0.06 0.85", "quadrupole_coupling_eQVzz/h_MHz": {"HSE06": 3.32, "DD-PBE0": 3.34, "r²SCAN": 3.28, "PBEsol": 3.0}, "η_in_HSE06": 0.09}, {"nucleus": "¹¹B", "count": 1, "place_Å": "3.61 -0.12 0.51", "from_the_nearest_atom_with_the_most_spin_Å": 2.3, "neighbours": "3 N at 1.44 to 1.45 Å", "spin_on_each_atom": {"HSE06": 0.024, "DD-PBE0": 0.024, "r²SCAN": 0.023, "PBEsol": 0.025}, "spin_in_its_sphere_in_HSE06": {"s": 0.002, "p": 0.013}, "isotropic_a_MHz": {"HSE06": 7.23, "DD-PBE0": 7.37, "r²SCAN": 8.66, "PBEsol": 6.35}, "core's_part_of_a_in_HSE06_MHz": -2.46, "axial_b_MHz": {"HSE06": 1.57, "r²SCAN": 1.52, "PBEsol": 1.65}, "principal_values_in_HSE06_MHz": [10.4, 6.2, 5.12], "axis_of_b_in_HSE06": "0.27 -0.37 0.89", "quadrupole_coupling_eQVzz/h_MHz": {"HSE06": 3.69, "DD-PBE0": 3.71, "r²SCAN": 3.72, "PBEsol": 3.43}, "η_in_HSE06": 0.09}, {"nucleus": "¹¹B", "count": 1, "place_Å": "1.05 4.10 0.32", "from_the_nearest_atom_with_the_most_spin_Å": 3.47, "neighbours": "3 N at 1.44 to 1.48 Å", "spin_on_each_atom": {"HSE06": 0.033, "DD-PBE0": 0.032, "r²SCAN": 0.033, "PBEsol": 0.039}, "spin_in_its_sphere_in_HSE06": {"s": 0.002, "p": 0.019}, "isotropic_a_MHz": {"HSE06": 3.57, "DD-PBE0": 3.64, "r²SCAN": 5.6, "PBEsol": 3.4}, "core's_part_of_a_in_HSE06_MHz": -3.74, "axial_b_MHz": {"HSE06": 2.21, "DD-PBE0": 2.17, "r²SCAN": 2.24, "PBEsol": 2.8}, "principal_values_in_HSE06_MHz": [7.99, 1.99, 0.72], "axis_of_b_in_HSE06": "-0.17 -0.09 0.98", "quadrupole_coupling_eQVzz/h_MHz": {"HSE06": 3.43, "DD-PBE0": 3.45, "r²SCAN": 3.44, "PBEsol": 3.12}, "η_in_HSE06": 0.15}, {"nucleus": "¹⁴N", "count": 1, "place_Å": "3.70 1.30 0.73", "from_the_nearest_atom_with_the_most_spin_Å": 2.39, "neighbours": "3 B at 1.40 to 1.45 Å", "spin_on_each_atom": {"HSE06": 0.024, "DD-PBE0": 0.024, "r²SCAN": 0.024, "PBEsol": 0.024}, "spin_in_its_sphere_in_HSE06": {"p": 0.008}, "isotropic_a_MHz": {"HSE06": 0.88, "DD-PBE0": 0.88, "r²SCAN": 2.46, "PBEsol": 0.59}, "core's_part_of_a_in_HSE06_MHz": -0.68, "axial_b_MHz": {"HSE06": 1.34, "DD-PBE0": 1.35, "r²SCAN": 1.46, "PBEsol": 1.2}, "principal_values_in_HSE06_MHz": [3.55, -0.52, -0.4], "axis_of_b_in_HSE06": "0.51 0.05 0.86", "quadrupole_coupling_eQVzz/h_MHz": {"HSE06": -0.58, "DD-PBE0": -0.57, "r²SCAN": -0.6, "PBEsol": -0.64}, "η_in_HSE06": 0.99}], "agreement_between_methods": {"about": "Each is against HSE06. The overlap is 1 − Σ|s − s′|/Σ(|s| + |s′|) over all atoms, and is 1 where their spins are the same. The counts and the mean are over the shells above that have a principal value of 5 MHz or more in HSE06, and the mean is of the changes' sizes, in the principal value whose axis lies nearest to that of HSE06's largest. DD-PBE0 has nearly HSE06's share of exact exchange in this host, so their agreement is little test.", "DD-PBE0": {"overlap_of_the_atoms'_spins": 0.99, "shells_with_the_same_sign_of_a": "7 of 7", "same_strongest_shell": true, "mean_change_in_the_largest_principal_value_percent": 1}, "r²SCAN": {"overlap_of_the_atoms'_spins": 0.98, "shells_with_the_same_sign_of_a": "7 of 7", "same_strongest_shell": true, "mean_change_in_the_largest_principal_value_percent": 22}, "PBEsol": {"overlap_of_the_atoms'_spins": 0.93, "shells_with_the_same_sign_of_a": "7 of 7", "same_strongest_shell": true, "mean_change_in_the_largest_principal_value_percent": 11}}, "host_crystal": {"space_group": "P6_3/mmc", "primitive_cell_Å": ["2.5040 0.0000 0.0000", "-1.2520 2.1685 0.0000", "0.0000 0.0000 6.6610"], "supercell_matrix": [[-2, 3, -1], [-2, 3, 1], [5, 3, -1]], "nearest_image_Å": 12.8}, "run_times": ["a rough start in PBEsol or PBEsol+U, an HSE06 relaxation, and the couplings in HSE06 and then in the three other methods, in VASP (168 atoms): 2,178 s on 16 vCPUs (AMD EPYC)."]}